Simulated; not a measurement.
{"formula": "AgNbS3", "space_group": "P-1", "property": "relaxed structure and formation energy", "method": {"name": "r²SCAN+rVV10", "program": "dft", "known_error": "On layered crystals in our tests, it missed measured formation enthalpies by 0.08 eV per atom and volumes by 1.9% on average. Its competing phases and elements may have used any of our builds. Put on one zero, their energies agreed within 0.13 meV per atom in nine of ten, but about one magnetic run in fifty ended in another state."}, "notes": ["DFT took every step of the relaxation. No distortion of lower symmetry was looked for, except any that an order of spins or orbitals brings, so the crystal may be unstable against one.", "The hull is built from a list of measured and predicted phases of these elements, in the same method. Most of those were relaxed by a learned potential and then loosely by DFT, which in a few left the potential's cell as it was.", "In our tests the cohesive energies of 22 transition metals missed by 0.4 eV per atom on average, and a compound carries its elements' errors in proportion.", "A label such as S1 counts that element's sites, in the structure's order.", "The formation energy is relative to fcc Ag, bcc Nb and orthorhombic S₈.", "r²SCAN+rVV10 puts Cu's and Ag's filled d levels too high, so such a compound's gap is typically 0.6 to 1.1 eV too narrow, and can close."], "caution": "Some of these results are doubtful; see the notes after them.", "values": {"formation_energy_eV_per_atom": -0.749, "energy_above_hull_meV_per_atom": 63, "cohesive_energy_eV_per_atom": 4.58, "band_gap_eV": 0.22, "gap_is_direct": false, "least_direct_gap_eV": 0.36, "density_g_per_cm3": 5.19, "volume_Å3_per_atom": 19.02, "magnetic_order": "none", "dimensions_of_bonding": 2, "is_polar": false, "nearest_neighbours_Å": {"Nb–S": 2.45, "Ag–S": 2.53}, "neighbours": {"Ag": "5 S (4 at 2.53 to 2.77 and 1 at 3.17 Å) and 1 Nb at 3.09 Å [2 more S at 3.42 to 3.44 Å]", "Nb": "7 S at 2.45 to 2.64 Å and 1 Ag at 3.09 Å", "S1": "2 Nb at 2.45 and 2.48 Å and 1 Ag at 2.53 Å", "S2": "3 Nb (1 at 2.53, 1 at 2.55 and 1 at 2.64 Å) and 2 Ag at 2.77 and 3.17 Å", "S3": "2 Nb at 2.48 and 2.49 Å and 2 Ag at 2.59 and 2.62 Å"}, "shortest_distances_of_other_pairs_Å": {"Ag–Ag": 3.3, "Nb–Nb": 3.3}, "lowest_mixture_of_other_formulas": [{"formula": "NbS3", "space_group": "P2_1/m", "share_of_atoms": 0.457, "formation_energy_eV_per_atom": -0.973, "structure_is_from": "the Materials Project"}, {"formula": "AgNb3S6", "space_group": "P6_3/mcm", "share_of_atoms": 0.286, "formation_energy_eV_per_atom": -1.124, "structure_is_by_analogy": true}, {"formula": "Ag2S", "space_group": "P2_1/c", "share_of_atoms": 0.257, "formation_energy_eV_per_atom": -0.107, "structure_is_from": "the Materials Project"}], "energy_above_that_mixture_meV_per_atom": 45}, "structure": {"cell": {"a": 3.3, "b": 7.033, "c": 8.332, "alpha": 89, "beta": 90, "gamma": 79.52}, "sites": [["Ag", "2i", -0.0307, 0.4498, 0.1946], ["Nb", "2i", 0.208, 0.105, 0.7836], ["S", "2i", 0.1996, 0.121, 0.3276], ["S", "2i", 0.3196, 0.8167, 0.995], ["S", "2i", 0.3742, 0.6738, 0.3459]], "relaxed_in": "r²SCAN+rVV10", "before_relaxation": {"source": "a calculated one from the Alexandria database", "space_group": "P-1", "cell": {"a": 3.306, "b": 7.23, "c": 9.073, "alpha": 87.66, "beta": 89.52, "gamma": 76.93}, "sites": [["Ag", "2i", 0.0132, 0.4568, 0.2044], ["Nb", "2i", 0.2044, 0.1015, 0.8], ["S", "2i", 0.1824, 0.1218, 0.3009], ["S", "2i", 0.3403, 0.8174, 0.9984], ["S", "2i", 0.3976, 0.6866, 0.3313]]}}, "notes_on_the_results": {"notes": ["With a gap as narrow as this crystal's, r²SCAN+rVV10 can put the wrong valley lowest, as it does in Ge.", "Through its 5 S, Ag shares edges with 2 Ag and 4 Nb, and corners with 4 Nb. Through its 7 S, Nb shares faces with 2 Nb, edges with 4 Ag and 2 Nb, and corners with 4 Ag.", "The strongest bonds, judged by their lengths, form layers, and the shortest contact between those is S–S at 3.49 Å.", "The crystal lies 63 meV per atom above another structure of this formula, one built by analogy with a form of AgTaS₃, in space group Cmcm. That structure has a formation energy of −0.812 eV per atom and 18.4 Å³ per atom, and is listed with 10 atoms in its primitive cell. On its own mesh of k-points, that structure's gap is zero in r²SCAN+rVV10.", "No moments survive from a start with parallel spins.", "The band gap is indirect, from the zone-boundary point k = (0, 0.5, 0) to a point near k = (0, 0.35, −0.35). At their nearest, the two edges' k-points lie 0.29 Å⁻¹ apart. The least direct gap lies at a point near k = (0, −0.36, 0.31). Here k is in the reciprocal axes of the conventional cell."]}, "run_times": {"relaxation_and_ground_state": ["The learned potential PET-MAD, first guess at the structure, which DFT may not use (10 atoms): 15 s on 4 vCPUs (Intel Xeon).", "r²SCAN+rVV10 single point, 3 runs (10 atoms): from 14 s (48 k-points, spin-polarised) to 16 s (72 k-points, light settings) on 4 vCPUs, summing to 45 s.", "r²SCAN+rVV10 single point, 6 runs (10 atoms): from 6 s (72 k-points, spin-polarised, light settings) to 12 s (288 k-points) on 16 vCPUs (AMD EPYC), summing to 54 s.", "r²SCAN+rVV10 relaxation, 7 runs (10 atoms): from 9 s (56 k-points, 7 steps) to 23 s (108 k-points, 12 steps) on 16 vCPUs (AMD EPYC), summing to 1.9 min.", "r²SCAN+rVV10 single point with band energies, 3 runs (10 atoms, 128 k-points): from 6 s (bands at 32 k-points) to 11 s (bands at 345 k-points) on 16 vCPUs (AMD EPYC), summing to 25 s.", "Together these used 55 vCPU-minutes."]}}